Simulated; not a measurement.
{"formula": "ZnSe", "space_group": "F-43m", "property": "a dopant's or impurity's charge states, levels and formation energy", "of": {"defect": "interstitial Li"}, "series": ["Guests between the atoms in ZnSe (F-43m)", "Li between the atoms in different crystals"], "results": {"r²SCAN": {"method": {"name": "r²SCAN supercell at one k-point, searched from several starting structures in PBEsol, corrected for its size, and set against HSE06's band edges, with the energies of the states that are stable or nearly so from a larger supercell of 128 atoms", "program": "VASP 6.6.1 for the supercells and the alignment of the band edges, and our DFT code for the host's permittivities, gap in HSE06 and competing phases, with our own scripts for the search, the relaxations and the size correction", "known_error": "As it's run here, against 10 measured levels of interstitials (all in Si or Ge), this method was 0.08 eV off on average, or 7% of the gap (18% at worst), where guessing mid-gap is 27% off. Any that it didn't find in the gap (2) count as at its edge. That passed our mark. The tests of the method as it's run here weren't blind: the calculation, and our rules for which values count, were refined after results on those cases had been seen, though nothing was fitted to them. Formation energies were checked only for 8 interstitial 3d metals in Si, and were 0.43 eV (16%) from measured ones on average, and mostly too low.", "formation_energies": "They are VASP's, all lowered by 0.01 eV, which is our DFT code's difference from it on single points at a charge of +1, each with its own elements. That is because VASP's PAW files here are lighter."}, "values": {"host_band_gap_in_HSE06_eV": 2.42, "stable_charges": [1, 0], "transition_levels": [{"charges": "+1/0", "rests_on": "a hydrogen-like model with r²SCAN's band mass", "above_valence_band_eV": 2.4, "below_conduction_band_eV": 0.02, "kind": "shallow donor"}], "formation_energy_with_fermi_level_at_valence_band_top_eV": {"+1": -0.88, "0": 1.52}, "formation_energy_with_fermi_level_in_mid_gap_eV": 0.33, "growth_for_these_energies": {"favours_the_defect": "most", "chemical_potentials_from_elements_at_0_K_eV": {"Li": -1.29}, "in_equilibrium_with": ["elemental Zn", "solid Li₂Se from the Materials Project"]}}, "bader_charges": {"method": "Bader's partition of r²SCAN's density in our DFT code, on VASP's structures and spins, in units of e. They are usually much smaller than formal charges.", "by_the_cell's_charge": {"+1": {"guest": 0.87, "nearest_neighbours": [{"element": "Zn", "count": 6, "mean_charge": 0.82, "in_the_perfect_crystal": 0.84}, {"element": "Se", "count": 4, "mean_charge": -0.94, "in_the_perfect_crystal": -0.84}]}}}, "second_code": {"method": "Our DFT code repeated the stable states in r²SCAN as single points on VASP's structures and spins, with its own PAW files and its own energies of the elements. It then searched each for a lower electronic state, with the spin free and the atoms held. The structures, the band edges, any change in a larger supercell and any hydrogen-like estimate are taken from the first calculation, so those aren't checked.", "formation_energy_from_the_elements_in_mid_gap": {"VASP_eV": -0.95, "dft_eV": -0.96, "difference_as_percent": -1.5}, "search_by_charge": {"+1": "It found no state more than 0.05 eV lower."}}}, "HSE06": {"method": {"name": "HSE06 supercell at one k-point, with the atoms relaxed from where r²SCAN left them after a search in PBEsol, and corrected for its size, with r²SCAN's changes of energy in a larger supercell of 128 atoms", "program": "Our DFT code, after the semilocal runs in VASP 6.6.1, with our own scripts for the search, the relaxations and the size correction", "known_error": "As it's run here, against 9 measured levels of interstitials (all in Si or Ge), this method was 0.13 eV off on average, or 12% of the gap (28% at worst), where guessing mid-gap is 26% off. Any that it didn't find in the gap (2) count as at its edge. That missed our pass mark, since it lacked over a fifth of the levels. It gave no value for 1 more. The tests of the method as it's run here weren't blind: the calculation, and our rules for which values count, were refined after results on those cases had been seen, though nothing was fitted to them."}, "values": {"host_band_gap_eV": 2.42, "stable_charges": [1, 0], "transition_levels": [{"charges": "+1/0", "rests_on": "a hydrogen-like model with r²SCAN's band mass", "above_valence_band_eV": 2.4, "below_conduction_band_eV": 0.02, "kind": "shallow donor"}]}}, "DD-RSH-CAM": {"method": {"name": "DD-RSH-CAM supercell at one k-point, with the atoms relaxed from where r²SCAN left them after a search in PBEsol, and corrected for its size, with r²SCAN's changes of energy in a larger supercell of 128 atoms", "program": "Our DFT code, after the semilocal runs in VASP 6.6.1, with our own scripts for the search, the relaxations and the size correction", "known_error": "As it's run here, against 9 measured levels of interstitials (all in Si or Ge), this method was 0.23 eV off on average, or 20% of the gap (54% at worst), and mostly too high, where guessing mid-gap is 26% off. Any that it didn't find in the gap (2) count as at its edge. That missed our pass mark, since it lacked over a fifth of the levels. It gave no value for 1 more. The tests of the method as it's run here weren't blind: the calculation, and our rules for which values count, were refined after results on those cases had been seen, though nothing was fitted to them."}, "values": {"host_band_gap_eV": 3.08, "stable_charges": [1, 0], "transition_levels": [{"charges": "+1/0", "rests_on": "a hydrogen-like model with r²SCAN's band mass", "above_valence_band_eV": 3.06, "below_conduction_band_eV": 0.02, "kind": "shallow donor"}]}}}, "agreement": "The functionals r²SCAN, HSE06 and DD-RSH-CAM agree that this defect can turn positive (a donor level), and that it is stable at a charge of +1 and 0. A level counts here however deep it is, and needn't dope the crystal. The one level that can be compared is (+1/0): r²SCAN, HSE06 and DD-RSH-CAM make it shallow by the same hydrogen-like model, and differ by under 1% of the gap. These results aren't independent: the hybrids start from r²SCAN's structures and spins, or from each other's, and try no other charge, and r²SCAN takes HSE06's band edges.", "formation_energy_from_the_elements_in_mid_gap": {"about": "The guest comes from its element at 0 K, and any atom that it replaces returns to its own, so no compound limits their chemical potentials. The Fermi level is in the middle of HSE06's gap, and each method has its own lowest charge there. The elements have r²SCAN's structures and magnetic orders in each method, but for weak moments and moves worth under 0.05 eV, and any change that r²SCAN found in a larger supercell is added in each. Unless it's noted otherwise, the r²SCAN and rev-vdW-DF2 values are VASP's, shifted by our DFT code's difference from it on single points in r²SCAN. The HSE06 value comes from the same code and supercells as its levels, with no dispersion forces. The rev-vdW-DF2 value comes from single points in VASP on r²SCAN's structures and spins, at each charge within 0.5 eV of the lowest in r²SCAN. HSE06's and rev-vdW-DF2's formation energies haven't been checked against measurements.", "r²SCAN": {"program": "VASP, shifted towards our DFT code", "charge": 1, "energy_eV": -0.96}, "HSE06": {"program": "our DFT code", "charge": 1, "energy_eV": -0.93, "by_charge_with_fermi_level_at_valence_band_top_eV": {"+1": -2.14}}, "rev-vdW-DF2": {"program": "VASP, shifted towards our DFT code", "charge": 1, "energy_eV": -0.9}, "agreement": {"on_the_sign": "they agree", "spread_eV": 0.06, "spread_as_percent_of_the_mean_size": 6}}, "explaining_quantities": {"about": "These are for the first supercell, and the charges that came out stable, except those whose energy is only an estimate. Each functional relaxes from the last one's structure, and stops once it's predicted to gain under 8 meV more (16 in r²SCAN, after its first step), so distances may be a few hundredths of an Å off its own minimum, or still the last one's. One k-point can split bonds that should be equal, by as much as 6% for a soft centre in a narrow gap, and so a splitting of that size doesn't show a real distortion. A guest's move off its site may be false too. Orbitals are Kohn–Sham ones at the supercell's one k-point, which misses the band edges, and count from that functional's own valence-band top with no correction for the cell's charge, so they aren't transition levels. The nearest atoms needn't all be bonded.", "host_band_edges_on_r²SCAN's_structure_with_the_mean_potentials_aligned": {"r²SCAN": {"valence_band_top_eV": 0.0, "conduction_band_bottom_eV": 1.86}, "HSE06": {"valence_band_top_eV": -0.34, "conduction_band_bottom_eV": 2.08}}, "host_static_permittivity_in_r²SCAN_principal_values": [9.5, 9.5, 9.5], "r²SCAN": {"moments_and_shares": "within VASP's atomic spheres", "by_charge": {"+1": {"no_atom_moved_in_this_functional": true, "nearest_atoms_Å": {"Se": [2.46, 2.46, 2.49, 2.5], "Zn": [2.89, 2.9, 2.9, 2.91, 2.92, 2.93]}, "largest_move_of_a_host_atom_Å": 0.08, "the_cell's_moment_μB": 0, "highest_filled_orbital": {"eV": -0.13, "percent_on_the_guest": 0}, "lowest_empty_orbital": {"eV": 2.85, "percent_on_the_guest": 0}}}}, "HSE06": {"moments_and_shares": "Hirshfeld's and Voronoi's, in our DFT code", "by_charge": {"+1": {"nearest_atoms_Å": {"Se": [2.44, 2.44, 2.47, 2.48], "Zn": [2.9, 2.91, 2.91, 2.92, 2.92, 2.94]}, "largest_move_of_a_host_atom_Å": 0.09, "the_cell's_moment_μB": 0, "highest_filled_orbital": {"eV": -0.17, "percent_on_the_guest": 0}, "lowest_empty_orbital": {"eV": 3.47, "percent_on_the_guest": 1}}}}, "DD-RSH-CAM": {"moments_and_shares": "Hirshfeld's and Voronoi's, in our DFT code", "by_charge": {"+1": {"nearest_atoms_Å": {"Se": [2.43, 2.43, 2.46, 2.47], "Zn": [2.9, 2.92, 2.92, 2.93, 2.93, 2.94]}, "largest_move_of_a_host_atom_Å": 0.09, "the_cell's_moment_μB": 0, "highest_filled_orbital": {"eV": -0.17, "percent_on_the_guest": 0}, "lowest_empty_orbital": {"eV": 4.12, "percent_on_the_guest": 2}}}}}, "structure": {"host": {"relaxed_in": "r²SCAN", "relaxed_by": "our DFT code", "cell": {"a": 5.667}, "sites": [["Zn", "4a", 0, 0, 0], ["Se", "4c", 0.25, 0.25, 0.25]], "starting_structure": "a measured one from the Crystallography Open Database"}, "defect_in_r²SCAN": {"supercell_vectors_Å": [[-8.5, 0.0, 8.5], [0.0, 8.5, 8.5], [-8.5, 8.5, 0.0]], "the_16_nearest_atoms_from_the_guest_by_charge_Å": {"+1": [["Se", -1.42, 1.4, 1.44], ["Se", 1.44, 1.4, -1.42], ["Se", -1.42, -1.46, -1.42], ["Se", 1.44, -1.46, 1.44], ["Zn", 0.01, 2.89, 0.0], ["Zn", 0.01, -0.03, -2.9], ["Zn", -2.9, -0.02, 0.01], ["Zn", 2.91, -0.03, 0.0], ["Zn", 0.01, -0.02, 2.92], ["Zn", 0.0, -2.93, 0.0], ["Se", -1.42, 4.23, -1.42], ["Se", 1.44, 4.23, 1.43], ["Se", -4.25, 1.4, -1.42], ["Se", -1.42, 1.4, -4.25], ["Se", 1.44, 1.4, 4.26], ["Se", 4.27, 1.39, 1.43]]}}}, "notes": {"on all the methods": ["Charges from +1 to −1 were calculated, in a supercell of 54 atoms whose images lie 12.0 Å apart. There, at one mean-value k-point, away from Γ, VASP relaxed 20 defect structures with PBEsol, and then, with r²SCAN, the best at each charge that the defect held. A relaxation stops, often at its first step in the second functional, once it is predicted to gain under 4 meV more in the first or 8 meV in the second (16 after its first step), and that gain is counted. One that runs out of steps may have up to 50 meV left. The size correction (after Kumagai and Oba) uses a static permittivity of 9.5. Of the structures in PBEsol, 12 began from random places, at a charge of +1. Where PBEsol left other forms near the best there, the lowest few were relaxed in r²SCAN too. That stage found no clearly lower state that is counted.", "Only its likeliest places and some random ones were calculated, so a lower one may have been missed.", "A guest that takes a host atom's site, and leaves that atom between the others, can count as this defect too, but the search often misses such forms. The values aren't compared with those of the two as separate defects, which may cost less.", "Only the nearest neighbours are listed, so longer bonds may be left out.", "Every value leaves out spin–orbit coupling, which in r²SCAN narrows the host's gap by 0.12 eV (7%).", "The host was relaxed with its symmetry kept. On a coarser k-mesh that both codes took, VASP's gap with the supercell's PAW files differs from our DFT code's in HSE06 by −0.020 eV (−0.8%), and in DD-RSH-CAM by −0.033 eV (−1.1%).", "DD-RSH-CAM's share of exact exchange comes from the electronic permittivity in r²SCAN, and wasn't made self-consistent. Fitted to the screening in the random-phase approximation on r²SCAN's bands, its inverse range is 1.23 Å⁻¹.", "The search can still miss a lower structure. In 91 settled defects of a random sample, twelve further random starting structures at each charge that they held lowered the least energy at some Fermi level by over 0.1 eV in 11, in r²SCAN's first supercell. The median of those falls was 0.4 eV (17% of the gap), and the largest 1.9 eV. Counting unstable charges too, 27 of 424 states fell by over 0.1 eV. This record's values include no such further random structures.", "To scale any error here, 0.1 eV is 4.1% of this crystal's gap in HSE06. The tests and other runs of ours that the methods' notes cite mostly used earlier builds of the programs."], "on r²SCAN": ["Aligned by the mean electrostatic potential, HSE06's valence-band top lies 0.34 eV below r²SCAN's, and its conduction-band bottom 0.22 eV above r²SCAN's, whose gap is 1.86 eV with the supercell's settings. Unless it is said below, a deep level stays put while those edges move, so its depth changes by that edge's shift.", "With r²SCAN, VASP also relaxed the states that are stable or nearly so in a larger supercell, of 128 atoms whose images lie 16.0 Å apart, and corrected them likewise. That changed their energies by −0.01 eV at +1. The results include those changes, while the structures are the first cell's. Any other charge takes the change of the nearest one that was repeated. Counting from the valence-band top, the first cell alone gave (+1/0) shallow, about 0.021 eV from the conduction-band bottom by a hydrogen-like model.", "The level (+1/0) is shallow: no deeper state of its electron was found by a search that began in PBEsol, and a hydrogen-like model with a calculated band mass of 0.14 free-electron masses binds it by roughly 0.021 eV.", "At a charge of +1, it has 4 Se at 2.46 to 2.50 Å and 6 Zn at 2.89 to 2.93 Å.", "From its element at 0 K, whatever else that would form, it costs 1.29 eV less.", "With the Fermi level less than 0.88 eV above the valence-band top its energy is below zero, so it would form until it had pushed the Fermi level back.", "HSE06 often makes so wide a gap too narrow, by a few tenths of an eV or, in the widest, by over 2 eV, so levels may lie further from one edge or both than is given, and one just inside the true gap may be missed. The edges' error also passes into the formation energies of charged states, and of those with a shallow or localised carrier.", "The chemical potentials rest on energies at 0 K in r²SCAN, by our DFT code, of the elements, the host and any competing phases, each relaxed within its symmetry and searched for lower magnetic states in small cells. Those phases were picked from lists of known and predicted crystals by earlier calculations and learned potentials' estimates, so one may have been missed. Unmeasured cells that seem to be only the host with a little of the guest weren't counted."], "on HSE06": ["Our DFT code then relaxed the perfect cell and two of the defect's structures in HSE06, on the same lattice. The perfect cell's atoms hardly moved. The valence-band top is the perfect cell's highest level, moved by HSE06's step from its k-point to the true top, and the gap of 2.4 eV is HSE06's by our DFT code.", "At each structure's end our DFT code searched for a lower electronic state, with the net spin free. The atoms were held in that search, so it can miss a state that is lower only once they have moved. For the states that count it found none more than 0.03 eV lower.", "With r²SCAN, VASP also relaxed the states that are stable or nearly so in a larger supercell, of 128 atoms whose images lie 16.0 Å apart, and corrected them likewise. That changed their energies by −0.01 eV at +1. HSE06 wasn't run in that cell, and its energies at those charges are given the same changes. Any other charge takes the change of the nearest one that was repeated.", "As the Fermi level rises through the gap, the defect's charge goes from +1 to 0. (+1/0) is shallow: no deeper state of its electron was found, and a hydrogen-like model with a calculated band mass of 0.14 free-electron masses binds it by roughly 0.021 eV. No negative state was found to be stable in the gap.", "Counting from the valence-band top, the study from r²SCAN's energies, in the same gap, has (+1/0) shallow, about 0.021 eV from the conduction-band bottom by a hydrogen-like model.", "At a charge of +1, it has 4 Se at 2.44 to 2.48 Å and 6 Zn at 2.90 to 2.94 Å.", "In HSE06 some of the charge is in a band at a charge of 0, so that state is left out.", "The defect's own relaxation in HSE06 gained 0.00 eV at +1.", "These further numbers aren't settled. A state at a charge of 0 isn't counted, since some of the charge is in a band. If it is counted, then by HSE06's own states, at +1 and 0, (+1/0) lies 0.80 eV inside the conduction band. The energy of so spread an electron depends on the cell. At its one k-point, the perfect crystal's lowest empty level lies 1.12 eV above the conduction-band bottom, and the electron gains up to 0.11 eV by exchange with itself.", "A shallow level's depth isn't the hybrid's own, since the model takes the mass and permittivity that the study in r²SCAN used. HSE06 often makes so wide a gap too narrow, by a few tenths of an eV or, in the widest, by over 2 eV, so levels may lie further from one edge or both than is given, and one just inside the true gap may be missed."], "on DD-RSH-CAM": ["Our DFT code then relaxed the perfect cell and two of the defect's structures in DD-RSH-CAM, on the same lattice. The perfect cell's atoms hardly moved. The valence-band top is the perfect cell's highest level, moved by DD-RSH-CAM's step from its k-point to the true top, and the gap of 3.1 eV is DD-RSH-CAM's by our DFT code. DD-RSH-CAM's share of exact exchange falls from 100% at short range to 16% at long range, which is the inverse of the crystal's electronic permittivity, and is half way between at 0.4 Å.", "At each structure's end our DFT code searched for a lower electronic state, with the net spin free. The atoms were held in that search, so it can miss a state that is lower only once they have moved. For the states that count it found none more than 0.03 eV lower.", "With r²SCAN, VASP also relaxed the states that are stable or nearly so in a larger supercell, of 128 atoms whose images lie 16.0 Å apart, and corrected them likewise. That changed their energies by −0.01 eV at +1. DD-RSH-CAM wasn't run in that cell, and its energies at those charges are given the same changes. Any other charge takes the change of the nearest one that was repeated.", "As the Fermi level rises through the gap, the defect's charge goes from +1 to 0. (+1/0) is shallow: no deeper state of its electron was found, and a hydrogen-like model with a calculated band mass of 0.14 free-electron masses binds it by roughly 0.021 eV. No negative state was found to be stable in the gap.", "Counting from the valence-band top, the study from r²SCAN's energies, in HSE06's gap of 2.4 eV, has (+1/0) shallow, about 0.021 eV from the conduction-band bottom by a hydrogen-like model.", "At a charge of +1, it has 4 Se at 2.43 to 2.47 Å and 6 Zn at 2.90 to 2.94 Å.", "In DD-RSH-CAM some of the charge is in a band at a charge of 0, so that state is left out.", "The defect's own relaxation in DD-RSH-CAM gained 0.01 eV at +1.", "These further numbers aren't settled. A state at a charge of 0 isn't counted, since some of the charge is in a band. If it is counted, then by DD-RSH-CAM's own states, at +1 and 0, (+1/0) lies 0.62 eV inside the conduction band. The energy of so spread an electron depends on the cell. At its one k-point, the perfect crystal's lowest empty level lies 1.11 eV above the conduction-band bottom, and the electron gains up to 0.26 eV by exchange with itself.", "A shallow level's depth isn't the hybrid's own, since the model takes the mass and permittivity that the study in r²SCAN used."]}, "run_times": ["HSE06 single point, with a search for lower states, in our DFT code (54 atoms): 14 s on one H200.", "HSE06 relaxation, with a search for lower states, in our DFT code (54 atoms): 12 s on one H200.", "HSE06 band edges of the host in our DFT code (2 atoms): 4 s on 16 vCPUs (AMD EPYC).", "HSE06 relaxation, with a search for lower states, in our DFT code (55 atoms): 18 s on one H100.", "HSE06 relaxation, with a search for lower states, in our DFT code (55 atoms): 227 s on 8 vCPUs (AMD EPYC).", "DD-RSH-CAM single point, with a search for lower states, in our DFT code (54 atoms): 19 s on one H100.", "DD-RSH-CAM relaxation, with a search for lower states, in our DFT code (54 atoms): 18 s on one H100.", "DD-RSH-CAM band edges of the host in our DFT code (2 atoms): 8 s on 16 vCPUs (AMD EPYC).", "DD-RSH-CAM relaxation, with a search for lower states, in our DFT code, 2 runs (55 atoms): 21 to 22 s each on one H200.", "HSE06 single point of a reference in our DFT code (1 atoms): 7 s on 8 vCPUs (AMD EPYC).", "r²SCAN single point, with a search for lower states, in our DFT code, 2 runs (54 to 55 atoms): 37 to 38 s each on 8 vCPUs (AMD EPYC).", "r²SCAN single point of a reference in our DFT code (1 atoms): 2 s on 8 vCPUs (AMD EPYC)."]}